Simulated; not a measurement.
{"step": "CHNH* → CH* + NH*", "face": "TiN(100)", "about": "Part of a network of reactions for the thermal atomic layer deposition of TiN on itself. The slab was cut from the crystal at rev-vdW-DF2's lattice (a = 4.230 Å), and is 6.4 Å thick, with its lowest 50% of atoms held and N and Ti outermost. In rev-vdW-DF2 it had the lowest surface energy of 6 endings with the film's own formula, of 6 low-index faces that aren't polar, each in its smallest cell. In rev-vdW-DF2's tests of this slab with Cl, CO and an adatom, a finer k-mesh than the energies' moved an energy of adsorption by up to 0.03 eV (1.4%), a wider cell (where the site was the same) by 0.010 eV (0.5%), and more held layers by 0.12 eV (6.2%), where the percentages are of those energies' mean size. Its low work function can bring the program's warning of density in the vacuum, but 7.5 Å more vacuum moved the energies of NH₃, NH₂ and Br by under 0.001 eV (0.1% of their binding). Vibrations are taken on a rigid slab, so by the reduced mass the stretch of a bond to one of its N, other than H's, can be a quarter or more too low.", "method": "Plane-wave PAW DFT in our DFT code. rev-vdW-DF2 made the structures and vibrations, from starts that learned potentials proposed, and r²SCAN+rVV10, optB88-vdW and RPBE are single points on those structures. optB88-vdW is close kin to rev-vdW-DF2, so their agreement shows little, and RPBE has no dispersion, so it binds large fragments too weakly. A star marks what is adsorbed. Each fragment is alone in its cell on a clean face, where a film that grows is crowded and rough. Energies are electronic, with no zero-point energy unless they say so. The slab is Ti48N48, with its lowest 48 atoms held, in a cell of 1.07 nm² by 22.5 Å, with a dipole correction. Its k-mesh is 2×2 shifted for structures and 3×3 for energies, which are extrapolated from a Gaussian smearing of 0.2 eV. Each energy had a search for lower electronic states. rev-vdW-DF2's also tested for a magnet, and the other methods have spin only where it found one. Wavenumbers are with the slab held still, so by the reduced mass the stretch of a bond to one of its atoms is too low, by up to about half where that atom is much the lighter. Reactants and products are each at their lowest found, and apart, from runs that aren't among those timed here. Atoms count as bonded within 1.22 times the sum of their covalent radii plus 0.1 Å, and hollows of different stacking aren't told apart.", "search": "The learned potential PET-MAD began 18 scans and 40 guesses with the bonds half made, and refined the lowest, which it also tried at 24 other places. Another learned potential climbed from 32 copies of the lowest tops. DFT tried 1 of the lowest paths, and a lower one may exist. Moves between sites and conformers are taken to be faster than the step. One calculator jumped between all these structures, which is the likely cause of any warning on its trajectory's energy.", "known_errors": ["Against 15 barriers of small molecules on Ru, Rh, Ir and NiAl, derived from measurements (three are those of functionals that match molecular beams, one of them RPBE), the mean absolute error was 0.41 eV (46% of the mean size) in rev-vdW-DF2, 0.50 (55%) in r²SCAN+rVV10, 0.35 (39%) in optB88-vdW and 0.16 (18%) in RPBE. On average rev-vdW-DF2 put the 7 from the gas 0.56 eV (77%) too low, the 5 splittings on the surface 0.29 eV (31%) too low and the 3 recombinations 0.28 eV (22%) too high. In rev-vdW-DF2, 29 differences between them of over 0.2 eV (0.87 on average) were 58% off, and 86% had the right sign. So rev-vdW-DF2 missed our pass mark (0.2 eV and 25%, with differences under 50% off and 85% right in sign). RPBE met it. Trends between faces are barely tested. No measured case had a halogen, a precursor or a large ligand, or was on Mo or a silicide.", "A random 162 steps were searched again on PET-MAD alone, about three times as hard and from another seed. In rev-vdW-DF2 its top was over 0.1 eV lower (about 14% of a typical barrier) in 24, and that much higher in 11. Only 10 of the lower ones were converged saddles that lead to the products, and those were at most 0.5 eV lower.", "As a test of the program alone, VASP made r²SCAN+rVV10 single points on the same structures for 1099 steps of smaller fragments without spin. Its barriers differed from our DFT code's by a mean 0.004 eV (0.6% of their mean size), and by at most 0.03."], "outcome": "The top is a saddle that was converged on DFT's forces, with a negative curvature along its mode. DFT relaxations from its two sides gave the structures before and after it. Those could stop at 0.05 eV/Å, so either may be a shelf and no true minimum.", "top_above_the_reactants_eV": {"rev-vdW-DF2": 1.72, "r²SCAN+rVV10": 1.76, "optB88-vdW": 1.75, "RPBE": 1.81, "range": "0.09 eV, 5% of their mean size (0.04 eV without RPBE)"}, "reaction_energy_eV": {"rev-vdW-DF2": 1.2, "r²SCAN+rVV10": 1.07, "optB88-vdW": 1.17, "RPBE": 1.18, "range": "0.13 eV, 11% of their mean size (0.13 eV without RPBE)", "signs": "agree"}, "rates": {"about": "By transition-state theory, at kT/h over the highest in free energy of the top and the two sides, with no tunnelling, diffusion or count of equivalent paths. Where two fragments meet, a constant is per site, and is to be multiplied by both coverages. The adsorbate's atoms vibrate harmonically on a rigid slab, with imaginary modes and those under 50 cm⁻¹ raised to that, which understates the entropy of what is loosely bound.", "°C": [200, 300, 400], "forward": {"rev-vdW-DF2_zero_point_change_to_the_top_eV": -0.07, "rev-vdW-DF2_prefactor_over_the_top_at_300_°C_per_s": "5.0e+12", "log10_rate_constant_per_s": {"rev-vdW-DF2": [-5.0, -1.8, 0.4], "r²SCAN+rVV10": [-5.4, -2.2, 0.1], "optB88-vdW": [-5.2, -2.0, 0.2], "RPBE": [-5.9, -2.6, -0.3], "range": [0.9, 0.8, 0.7], "range_without_RPBE": [0.4, 0.4, 0.3]}}, "backward": {"rev-vdW-DF2_zero_point_change_to_the_top_eV": 0.02, "rev-vdW-DF2_prefactor_over_the_top_at_300_°C_per_s": "2.7e+12", "log10_rate_constant_per_s": {"rev-vdW-DF2": [6.6, 7.6, 8.3], "r²SCAN+rVV10": [4.9, 6.2, 7.1], "optB88-vdW": [6.1, 7.2, 8.0], "RPBE": [5.5, 6.7, 7.5], "range": [1.7, 1.4, 1.2], "range_without_RPBE": [1.7, 1.4, 1.2]}}}, "in_rev-vdW-DF2": {"apart": {"CHNH*": "C to 1 Ti; N to 1 Ti", "CH*": "C to 1 N and 2 Ti", "NH*": "N to 1 Ti"}, "along_the_path": {"before": {"eV_against_the_top_on_the_structures_mesh": -1.39, "parting_C1–N3_Å": 1.32, "bonded": "C to 1 N and 1 Ti; N to 1 Ti"}, "top": {"eV_against_the_top_on_the_structures_mesh": 0.0, "parting_C1–N3_Å": 2.23, "bonded": "C to 1 N and 2 Ti; N to 1 Ti"}, "after": {"eV_against_the_top_on_the_structures_mesh": -0.37, "parting_C1–N3_Å": 3.14, "bonded": "C to 1 N and 2 Ti; N to 1 Ti"}}, "at_the_top": {"bonds_to_the_slab_Å": {"C1–N(s)": [1.38], "C1–Ti(s)": [2.1, 2.42], "N3–Ti(s)": [1.76]}, "own_bonds_Å": {"C1–H2": 1.1, "N3–H4": 1.02}, "bader_charge_e": -0.64, "bader_charges_e": {"C1": 0.05, "H2": 0.03, "N3": -1.08, "H4": 0.36}, "work_function_eV": {"clean": 3.17, "with_it": 3.33}, "d_band_centre_of_the_bonded_atoms_when_clean_eV": 0.79, "largest_move_of_a_slab_atom_Å": 0.52, "wavenumbers_cm-1": "195i 175 279 395 448 646 711 803 829 1067 2930 3470", "structure_Å": "C1 0.00 0.00 1.27; H2 0.30 0.58 2.16; N3 -2.06 0.18 2.11; H4 -1.87 0.10 3.11; Ti(s) -2.24 0.14 0.36; Ti(s) 0.32 -1.59 -0.06; N(s) -0.11 0.66 0.06"}}, "run_times": ["a search for a fragment's poses with the learned potential PET-MAD (100 atoms): 163 s on 16 vCPUs (Intel Xeon).", "a search for a step's saddles with the learned potential PET-MAD (100 atoms): 442 s on 16 vCPUs (AMD EPYC).", "rev-vdW-DF2 search for a saddle and its ends in our DFT code, with the learned potential PET-MAD choosing the steps (100 atoms): 435 s on 16 vCPUs (AMD EPYC).", "rev-vdW-DF2 relaxation of a slab in our DFT code (96 atoms): 72 s on 16 vCPUs (Intel Xeon).", "rev-vdW-DF2 single point on a slab in our DFT code, with a search for lower electronic states, 3 runs (96 to 100 atoms): 50 to 343 s each on 16 vCPUs (AMD EPYC, Intel Xeon).", "r²SCAN+rVV10 single point on a slab in our DFT code, with a search for lower electronic states, 2 runs (96 to 100 atoms): 131 to 470 s each on 16 vCPUs (AMD EPYC, Intel Xeon).", "optB88-vdW single point on a slab in our DFT code, with a search for lower electronic states, 2 runs (96 to 100 atoms): 105 to 122 s each on 16 vCPUs (Intel Xeon).", "RPBE single point on a slab in our DFT code, with a search for lower electronic states, 2 runs (96 to 100 atoms): 40 to 47 s each on 16 vCPUs (Intel Xeon).", "searches for saddles and their ends with a learned potential, and not DFT (100 atoms): 7 s on one shared H100.", "rev-vdW-DF2 force constants of an adsorbate by finite differences in our DFT code (100 atoms): 739 s on 16 vCPUs (Intel Xeon)."]}